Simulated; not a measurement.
{"formula": "ZnCr2O4", "space_group": "Fd-3m", "property": "the electronic and static permittivities, Born charges and optical vibrations at Γ", "method": {"name": "the dielectric response, starting from the crystal as relaxed in BLYP", "program": "our DFT code", "run_in": "BLYP", "as_run": ["Our DFT code calculated the response to a field and the vibrations at Γ by perturbation theory in BLYP, for the relaxed crystal, in its magnetic order and averaged over that order's domains."], "by_quantity": ["birefringence: BLYP, of the electrons alone, at long wavelengths; in size", "refractive index: BLYP, of the electrons alone, at long wavelengths"], "in_general": "Perturbation theory gives the electronic permittivity and, except in most magnets, the Born charges. Where it can't take the ground state's functional, another stands in. Harmonic vibrations give the ions' part. Against measurements, r²SCAN's electronic permittivity was typically 5% off (HSE06's 2%), at worst 31% high or 66% low, and the top frequency 3%. Across 120 crystals, r²SCAN's static permittivity was typically 4% off below 20, and 21% above. Our DFT code gives the electrons' response and force constants. A repeat uses VASP. Our own scripts take slopes where runs give only forces or Berry phases, impose symmetry and sum rules, find the modes, and apply Gonze and Lee's formulas."}, "notes": ["Our DFT code calculated the response to a field and the vibrations at Γ by perturbation theory in BLYP, for the relaxed crystal, in its magnetic order and averaged over that order's domains."], "structure": {"origin_choice": 2, "cell": {"a": 8.472}, "sites": [["Zn", "8a", 0.125, 0.125, 0.125], ["Cr", "16d", 0.5, 0.5, 0.5], ["O", "32e", 0.2618, 0.2618, 0.2618]], "relaxed_in": "BLYP", "starting_structure": "a measured one from the Crystallography Open Database"}, "values": {"electronic_permittivity": 5.93, "static_permittivity": 11.7, "refractive_index": 2.436, "birefringence": 0, "lowest_optical_vibration_at_Γ_in_cm⁻¹": 168, "highest_vibration_at_Γ_without_the_longitudinal_shift_in_cm⁻¹": 630, "highest_vibration_at_Γ_with_the_longitudinal_shift_in_cm⁻¹": 630}, "notes_on_the_results": {"notes": ["Electronic permittivity ε∞, with the ions held: 5.93. Well below the gap and above the vibrations, the mean gives a refractive index of 2.436.", "Born charges in e, as means over directions: Zn +2.37, Cr +2.99 (principal values +2.32, +2.32 and +4.33), O −2.09.", "Static permittivity, with the ions free and the cell held: 11.7. Of the 5.78 that the ions add to the mean, 3.89 comes from the vibration at 441 cm⁻¹ (kinetic energy 67% O and 33% Cr), 0.74 from that at 168 cm⁻¹ (56% Zn, 32% Cr and 13% O) and 0.61 from that at 323 cm⁻¹ (69% Cr, 16% Zn and 15% O). The polar vibrations' mean frequency, weighted by what each adds and taken over inverse squares, is 328 cm⁻¹.", "Optical vibrations at Γ, without the longitudinal shift, in cm⁻¹: 168* (×3), 172 (×3), 201 (×3), 272 (×2), 323* (×3), 395 (×3), 400, 410 (×3), 414 (×2), 441* (×3), 450 (×2), 457 (×3), 551* (×3), 552 (×3), 602, 630. Those marked * are infrared-active. The lowest one's kinetic energy is 56% Zn, 32% Cr and 13% O, and the highest one's 100% O. With the field that a long polar wave brings, the polar vibrations reach 627 cm⁻¹ at most, so the highest frequency is still the 630 of one that isn't polar."]}, "run_times": {"this_calculation": ["Our DFT code, BLYP DFPT Γ-point phonons, permittivity and Born charges with their ground state (28 atoms, 64 k-points, 64-point k-mesh for the field's response in a reduced basis, spin-polarised): 24 min on 16 vCPUs (AMD EPYC)."]}}